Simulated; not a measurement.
{"formula": "K3LiCr2Cl9", "space_group": "P-3m1", "property": "effective masses", "method": {"name": "r²SCAN+U without spin–orbit coupling or phonons, as the bare bands' conductivity masses, averaged over each edge's carriers at 300 K", "program": "The DFT code and BoltzTraP2 26.3.1", "known_error": "We have no test on magnets, whose masses depend strongly on the functional and the U."}, "notes": ["A carrier's mass is the harmonic mean over directions.", "The distance to the next band is the least at one k-point, among the states within 0.1 eV of the edge.", "The masses are averaged over magnetic domains.", "A density-of-states mass is that of one band with both spins which would hold as many carriers.", "The moments are held in their order, which a real crystal may have lost at 300 K. Another order, even of nearly the same energy, can halve or double a heavy mass.", "These masses can depend strongly on the U, and with the same U two codes differed by a quarter in one of our tests. Real carriers in such a crystal may hop as small polarons, which are left out.", "The remaining notes are on the crystal's structure and ground state.", "In our tests on five chlorides and bromides, the gap in r²SCAN with a U was up to 1.5 eV too narrow.", "r²SCAN+U can choose the wrong magnetic order, or give one to a crystal that really has none."], "caution": "Some of these results are doubtful; see the notes after them.", "values": {"electron_mass_mₑ": 1.0, "electron_masses_by_direction_mₑ": {"in the ab plane": 0.86, "along c": 1.6}, "electron_density_of_states_mass_mₑ": 0.83, "effective_density_of_conduction_states_at_300_K_per_cm3": 1.9e+19, "conduction_bottom_at": "L", "distance_to_the_next_conduction_band_of_its_spin_eV": 0.15, "distance_to_the_conduction_bottom_of_the_other_spin_eV": 2.2, "hole_mass_mₑ": 2.7, "hole_masses_by_direction_mₑ": {"in the ab plane": 2.7, "along c": 2.9}, "hole_density_of_states_mass_mₑ": 3.2, "effective_density_of_valence_states_at_300_K_per_cm3": 1.5e+20, "valence_top_at": "L", "distance_to_the_next_valence_band_of_its_spin_eV": 1.47, "distance_to_the_valence_top_of_the_other_spin_eV": 1.84}, "structure": {"cell": {"a": 6.943, "c": 8.529}, "sites": [["K", "1a", 0, 0, 0], ["K", "2d", "1/3", "2/3", 0.3476], ["Li", "1b", 0, 0, 0.5], ["Cr", "2d", "1/3", "2/3", 0.8304], ["Cl", "3e", 0.5, 0, 0], ["Cl", "6i", 0.1698, 0.8302, 0.6745]], "relaxed_in": "r²SCAN+U (U = 1 eV on Cr)", "starting_structure": "a calculated one from the Alexandria database"}, "ground_state": {"method": "r²SCAN+U", "program": "dft", "energy_above_hull_meV_per_atom": 33, "magnetic_order": "ferromagnetic", "kind_of_order_is_decided_in_this_method": false}, "notes_on_the_results": {"notes": ["The gap of these bands, 0.31 eV, is well under HSE06's, 0.55, but HSE06 can overstate the gaps of such compounds, so either may be the nearer.", "The real crystal may be a metal, without these band edges.", "The remaining notes are on the crystal's structure and ground state.", "The magnetic order is undecided, since the lowest states are too close to rank with confidence.", "In its magnetic order, a distortion strains the crystal by up to 0.7% and shifts atoms by up to 0.06 Å, which is averaged out in the structure that is given."]}, "run_times": {"this_property": ["r²SCAN+U single point with band energies, 6 runs (15 atoms, 120 k-points, spin-polarised): from 27 s (bands at 116 k-points) to 1.7 min (bands at 320 k-points) on 16 vCPUs (Intel Xeon), summing to 6.6 min.", "BoltzTraP2, band interpolation and Boltzmann transport (15 atoms, 3 bands, 672 irreducible k-points): 20 s on 4 vCPUs (AMD EPYC).", "Together these used 1.8 vCPU-hours."]}}